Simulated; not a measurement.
{"formula": "Ba3Mn2RuO9", "space_group": "R3m", "property": "dielectric response", "method": {"name": "r²SCAN+U (U = 1.7 eV on Mn) finite displacements for the vibrations and the Born charges, by forces and Berry phases, and HSE06 perturbation theory for the electronic permittivity, at 0 K, in its magnetic order and averaged over that order's domains", "program": "dft", "known_error": "In our tests of this method on magnetic insulators in which HSE06 gave a value, most of them with a U, the electronic permittivity was typically 5% from the measured one (12 crystals, whose mean errors reached 10%), and the static one typically 7% (15, many measured at room temperature, whose mean errors reached 21%), but no tested crystal had a moment on a 4d or 5d metal."}, "notes": ["Perturbation theory here doesn't take r²SCAN with spin, so the electronic permittivity is HSE06's, on the same structure.", "The indices and the reflectance, at normal incidence, hold well below the gap and above the vibrations, and the polarisability is by Clausius and Mossotti's relation. A single permittivity is a mean over directions, and the single index and the reflectance follow from the mean electronic permittivity. The principal indices are listed lowest first, and the birefringence is their spread.", "Tensors have x along a and y in the plane of a and b, and a Born tensor is that of the atom at its site's listed position, with a row for each direction of the field. An element's sites are numbered in the structure's order.", "The listed frequencies are harmonic, at Γ and transverse, with each degenerate set given once. Stability away from Γ wasn't calculated.", "The remaining notes are on the crystal's structure and ground state.", "r²SCAN+U can choose the wrong magnetic order, or give one to a crystal that really has none."], "caution": "Some of these results are doubtful; see the notes after them.", "values": {"static_permittivity": 25.0, "electronic_permittivity": 5.56, "ionic_permittivity": 19.4, "refractive_index": 2.36, "principal_refractive_indices": [2.251, 2.251, 2.56], "birefringence": 0.309, "reflectance_below_the_gap": 0.164, "electronic_polarisability_Å3_per_formula_unit": 28.9, "static_permittivity_tensor": [[22.4, 0, 0], [0, 22.4, 0], [0, 0, 30.1]], "electronic_permittivity_tensor": [[5.06, 0, 0], [0, 5.06, 0], [0, 0, 6.55]], "born_charges_e": [{"site": "Ba1", "mean": 2.97, "tensor": [[3.13, 0, 0], [0, 3.13, 0], [0, 0, 2.66]]}, {"site": "Ba2", "mean": 3.04, "tensor": [[3.27, 0, 0], [0, 3.27, 0], [0, 0, 2.6]]}, {"site": "Ba3", "mean": 2.86, "tensor": [[2.87, 0, 0], [0, 2.87, 0], [0, 0, 2.84]]}, {"site": "Mn1", "mean": 3.39, "tensor": [[1.97, 0, 0], [0, 1.97, 0], [0, 0, 6.23]]}, {"site": "Mn2", "mean": 5.42, "tensor": [[5.06, 0, 0], [0, 5.06, 0], [0, 0, 6.15]]}, {"site": "Ru", "mean": 4.85, "tensor": [[4.81, 0, 0], [0, 4.81, 0], [0, 0, 4.94]]}, {"site": "O1", "mean": -2.31, "tensor": [[-2.18, 0.46, 0.17], [0.46, -1.65, -0.1], [-0.3, 0.17, -3.09]]}, {"site": "O2", "mean": -3.12, "tensor": [[-4.15, 1.49, 1.71], [1.49, -2.43, -0.98], [1.85, -1.07, -2.77]]}, {"site": "O3", "mean": -2.09, "tensor": [[-2.07, 0.4, -0.15], [0.4, -1.6, 0.09], [0, 0, -2.61]]}], "infrared_active_frequencies_cm-1": [73, 81, 90, 101, 107, 128, 141, 210, 247, 291, 292, 324, 353, 370, 393, 419, 426, 432, 506, 537, 548, 563, 629, 642, 706], "permittivity_that_each_adds": [2.37, 1.67, 0.7, 1.15, 0.1, 2.2, 2.11, 1.89, 0.26, 0.33, 0.33, 0.82, 0.78, 1.17, 0.18, 0.18, 0.0, 1.18, 1.44, 0.1, 0.02, 0.33, 0.03, 0.02, 0.07], "other_optical_frequencies_cm-1": [153, 214, 283], "highest_polar_longitudinal_frequency_cm-1": 740}, "structure": {"cell": {"a": 5.711, "c": 21.327}, "sites": [["Ba", "3a", 0, 0, 0], ["Ba", "3a", 0, 0, 0.217], ["Ba", "3a", 0, 0, 0.4371], ["Mn", "3a", 0, 0, 0.7204], ["Mn", "3a", 0, 0, 0.8366], ["Ru", "3a", 0, 0, 0.6014], ["O", "9b", 0.1466, 0.8534, 0.7776], ["O", "9b", 0.1706, 0.8294, 0.5508], ["O", "9b", 0.1831, 0.8169, 0.3302]], "relaxed_in": "r²SCAN+U (U = 1.7 eV on Mn)", "starting_structure": "a calculated one from the Materials Project"}, "ground_state": {"method": "r²SCAN+U", "program": "dft", "energy_above_hull_meV_per_atom": 12, "magnetic_order": "antiferromagnetic", "kind_of_order_is_decided_in_this_method": false}, "notes_on_the_results": {"notes": ["Of the 19.4 that the ions add to the mean permittivity, 2.37 comes from the vibration at 73 cm⁻¹ (kinetic energy 73% Ba and 11% O), 2.20 from that at 128 cm⁻¹ (57% Ba and 39% O) and 2.11 from that at 141 cm⁻¹ (41% Ba, 28% O, 16% Ru and 15% Mn). The polar vibrations' mean frequency, weighted by what each adds and taken over inverse squares, is 125 cm⁻¹.", "The lowest optical vibration's kinetic energy is 73% Ba and 11% O, and the highest one's 94% O.", "In this method a strain lowers the structure's energy, so it is mechanically unstable, and these values are for it undistorted.", "Where the gap without exact exchange is narrow or closed, as it is here, HSE06's electronic permittivity can be far off.", "Whether it has a gap depends on its magnetic state, since it is a metal in at least one other that was tried.", "For comparison, the crystal was relaxed again and calculated wholly in PBEsol, with a U of 3.9 eV on Mn and 3.5 eV on Ru. Its volume there is 1.8% smaller. Its gap on the k-mesh is then 0.97 eV. That gives a mean electronic permittivity of 6.64 and a static one of 27.5, with the lowest vibration at 64 cm⁻¹. That relaxation, and any run in PBEsol with phonons or Berry phases, count in this record's times, but not in its values.", "The remaining notes are on the crystal's structure and ground state.", "The magnetic order is in doubt, since the runs that ranked the orders may have filled the orbitals differently.", "In its magnetic order, a distortion strains the crystal by up to 0.7% and shifts atoms by up to 0.03 Å, which is averaged out in the structure that is given.", "The crystal has moments on Ru, which has no U, and in our tests on such compounds the gap in r²SCAN+U was typically a third of HSE06's.", "The ground state leaves out spin–orbit coupling, which is strong on Ru, and can change or remove the moments, and with them the order and any gap."]}, "run_times": {"this_property": ["r²SCAN+U finite-difference Γ-point phonons with their ground state (30 atoms, 100 k-points, spin-polarised): 37 min on 16 vCPUs (AMD EPYC).", "r²SCAN+U single point with Berry-phase polarisation, 55 runs (30 atoms, 140 k-points, spin-polarised): 42 s to 4.3 min each on 16 vCPUs, summing to 1.7 h.", "HSE06 single point (30 atoms, 24 k-points, spin-polarised): 11 min on 16 vCPUs (AMD EPYC).", "HSE06 DFPT permittivity and Born charges with their ground state (30 atoms, 24 k-points, further k-points of its own for the field's response, spin-polarised): 12 min on 32 vCPUs (AMD EPYC).", "PBEsol+U single point, 2 runs (30 atoms, 24 k-points, spin-polarised): 24 to 26 s each on 4 vCPUs (AMD EPYC).", "PBEsol+U single point, 2 runs (30 atoms, spin-polarised): 38 s (100 k-points) and 51 s (128 k-points) on 16 vCPUs (AMD EPYC).", "PBEsol+U search for the lowest filling of the orbitals (30 atoms, 9 k-points, spin-polarised, light settings): 99 s on 4 vCPUs (AMD EPYC).", "PBEsol+U relaxation (30 atoms, 48 k-points, spin-polarised, 8 steps): 37 s on 16 vCPUs (AMD EPYC).", "PBEsol+U single point with band energies, 2 runs (30 atoms, 100 k-points, spin-polarised): 36 s (bands at 10 k-points) and 82 s (bands at 130 k-points) on 16 vCPUs (AMD EPYC).", "PBEsol+U DFPT Γ-point phonons, permittivity and Born charges with their ground state (30 atoms, 72 k-points, further k-points of its own for the field's response, spin-polarised): 36 min on 16 vCPUs (AMD EPYC).", "Together these used 57 vCPU-hours."]}}